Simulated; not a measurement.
{"material": "amorphous Sb₃₄As₂₀Se₄₆", "nominal_atomic_percent": {"As": 20.0, "Sb": 34.0, "Se": 46.0}, "how_its_cells_were_made": "A learned potential (a NEP) cooled 6 melts of about 100 atoms (starting temperature 1200 K) at 0.7 K/ps, under 0.3 GPa, and another, PET-MAD, annealed them. VASP, in r²SCAN+rVV10 without spin, then relaxed each glass's atoms and volume at 0 K. The melts were cooled under a load, which was chosen to bring six trial glasses near their measured densities. So fast a quench leaves more disorder than a real glass has, and the composition may really crystallise or unmix.", "cell": "Number 5 of 6. One cell's values scatter about the glass's.", "atoms_in_the_cell": {"As": 20, "Sb": 34, "Se": 46}, "structure": {"method": "A learned potential's quench, last relaxed in r²SCAN+rVV10 by our DFT code.", "cubic_cell_side_angstrom": 14.376, "positions_angstrom": {"As": [[5.36, 4.16, 1.13], [4.5, 1.34, 7.91], [12.26, 0.16, 13.9], [9.15, 4.88, 8.8], [7.13, 6.3, 8.99], [11.53, 3.76, 0.43], [5.89, 8.18, 2.45], [9.95, 0.21, 13.03], [12.95, 9.77, 1.1], [5.81, 3.42, 8.3], [7.72, 2.7, 11.77], [8.15, 2.69, 8.14], [13.27, 2.37, 13.62], [4.1, 6.89, 12.02], [13.19, 5.02, 1.86], [13.24, 10.29, 8.99], [9.12, 8.85, 10.69], [9.6, 4.23, 11.17], [7.87, 6.77, 11.33], [7.82, 8.64, 8.56]], "Sb": [[8.48, 7.0, 3.99], [5.64, 12.55, 6.13], [12.82, 3.26, 7.49], [12.51, 6.78, 3.95], [0.94, 6.24, 8.75], [10.75, 11.24, 8.31], [13.3, 13.84, 6.96], [11.39, 6.99, 7.75], [8.35, 2.93, 5.43], [6.77, 13.44, 12.54], [8.49, 1.95, 0.45], [3.76, 0.7, 3.34], [3.93, 5.64, 6.63], [4.3, 6.01, 2.81], [0.86, 3.52, 11.47], [10.04, 12.05, 13.98], [2.62, 8.92, 11.05], [13.2, 13.28, 11.68], [3.29, 9.52, 7.29], [8.96, 5.45, 1.49], [0.76, 9.92, 13.84], [9.06, 0.73, 10.42], [0.79, 12.26, 2.86], [2.27, 3.2, 6.15], [11.74, 5.8, 13.01], [3.5, 1.62, 13.33], [4.81, 9.29, 0.27], [3.63, 12.9, 10.04], [6.07, 12.1, 3.28], [11.31, 2.22, 3.25], [0.25, 8.45, 2.78], [0.52, 2.53, 1.46], [4.35, 9.79, 3.89], [9.51, 12.65, 4.76]], "Se": [[12.6, 11.92, 2.03], [0.37, 11.99, 8.14], [11.56, 11.26, 11.96], [3.62, 7.59, 8.99], [3.38, 7.17, 14.32], [2.26, 13.6, 4.83], [5.73, 3.51, 10.73], [2.49, 4.19, 9.49], [11.06, 2.42, 10.4], [9.94, 7.25, 14.17], [11.25, 7.93, 10.22], [2.15, 0.4, 0.94], [4.25, 12.88, 12.62], [5.74, 14.25, 9.31], [13.59, 0.99, 3.26], [1.76, 1.04, 11.49], [13.94, 6.43, 0.06], [8.06, 12.76, 6.95], [6.51, 0.25, 0.44], [6.89, 5.58, 14.32], [9.72, 0.46, 2.21], [10.54, 1.46, 5.65], [5.54, 0.96, 5.73], [0.08, 1.45, 8.35], [0.09, 4.53, 5.84], [9.46, 8.68, 6.87], [0.55, 7.27, 11.12], [11.55, 11.39, 5.81], [2.81, 3.13, 3.6], [5.77, 5.23, 4.84], [2.65, 10.7, 1.16], [0.54, 10.34, 4.56], [11.39, 13.76, 8.71], [13.04, 4.96, 9.46], [13.43, 8.6, 7.22], [4.8, 10.72, 9.52], [2.5, 7.48, 5.51], [10.63, 8.38, 3.31], [2.38, 4.0, 13.58], [7.69, 11.15, 13.28], [5.65, 9.5, 6.16], [9.87, 5.06, 5.18], [8.24, 10.72, 3.51], [0.89, 12.33, 12.98], [6.9, 3.01, 2.54], [6.08, 8.27, 11.96]]}}, "density": {"method": "The volume that VASP's r²SCAN+rVV10 gave after the learned potential's quench.", "known_error": "It was about 4% under the measured density in 32 chalcogenide glasses and films.", "g_per_cm3": 5.18}, "thermal_conductivity": {"method": "Calculated by the harmonic theory of Allen and Feldman, in r²SCAN+rVV10 without spin, by our plane-wave PAW DFT code. That relaxed the cell's atoms again at its volume, to 0.003 eV/Å, and found its force constants by perturbation theory, at 300 eV and Γ. They were interpolated to 4×4×4 wavevectors, with the long-ranged forces of the Born charges. A mode's diffusivity sums its couplings to the others by the heat flux, and we gave that sum's delta function a Gaussian's standard deviation of 0.35 meV, which is four spacings of the lower half of the modes. The modes have Bose–Einstein statistics, and the structure is frozen at every temperature. Anharmonicity, the long free paths of sound waves, any electrons' heat and a film's interfaces are left out.", "known_error": "It usually reads low, and it failed its check on changes. For about 35 chalcogenide glasses and films at room temperature, it gave a median of about 0.75 of the measured value, and 0.6 to 1.15 for eight in ten. Most bulk selenides read about 0.7, as did Ge₂Sb₂Te₅, the best-measured film, while one laboratory's films and two Te-rich glasses mostly read high. It followed the changes among bulk Ge–Ga–Se glasses, but among like tellurides it did worse than assuming none. Other temperatures are unchecked, and many such glasses soften or crystallise below 600 K.", "at_300_k_w_per_m_k": 0.149, "along_x_y_and_z_at_300_k_w_per_m_k": [0.138, 0.165, 0.144], "by_temperature_w_per_m_k": {"100 K": 0.136, "150 K": 0.144, "200 K": 0.147, "250 K": 0.148, "300 K": 0.149, "400 K": 0.15, "500 K": 0.151, "600 K": 0.151}}, "dielectric_response": {"method": "Perturbation theory in r²SCAN+rVV10 by our DFT code, on one shifted k-point, with the ions' part from the harmonic modes at Γ. One soft mode can dominate that part in a cell.", "known_error": "These weren't checked against measurements, and defect levels in a quenched cell's gap can inflate them. In 99 chalcogenide cells the electronic constant was a median 6% above that of a method in VASP, and the static one 9%. In this cell, the program warned that the k-points may be too few for this response.", "electronic_dielectric_constant": 12.1, "static_dielectric_constant": 25.8, "mean_born_charges_e": {"As": 0.12, "Sb": 2.61, "Se": -1.98}}, "run_times": ["r²SCAN+rVV10 relaxation, perturbation theory with a field and Allen–Feldman sums in our DFT code (100 atoms): 1,064 s on 16 vCPUs (AMD EPYC)."]}